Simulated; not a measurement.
{"formula": "ZrFe2Si2", "space_group": "I4/mmm", "property": "electron–phonon coupling and superconductivity", "method": {"name": "An attempt at harmonic phonons and their coupling to the electrons by linear response in r²SCAN, without spin–orbit coupling, and then at the isotropic Eliashberg equations, with an assumed μ* of 0.13, the conventional value (arXiv:cond-mat/9604124), which we take at the phonons' root mean square energy", "program": "dft", "known_error": "In our tests on 39 superconductors it gave 0.3 to 5.5 times the measured transition temperature, and typically 1.3 times, on 20 its λ was typically 1.5 times the value inferred from experiment, and a few metals that hardly superconduct, or don't, got transitions of up to 12 K."}, "notes": ["The DFT code relaxed the crystal again in r²SCAN, where its volume is 5.0% smaller, its cell's proportions change by 20% and its atoms move by up to 0.23 Å. Linear response gave its harmonic phonons and their coupling to the electrons, on a mesh that stands for a supercell 12 Å wide. The electrons' smearing of 0.4 eV, with which the phonons were calculated, can hide a weak charge-density wave. For the sums over the Fermi surface, the phonons and their coupling were interpolated onto a much denser mesh.", "The remaining notes are on the crystal's structure and ground state.", "r²SCAN can give a metal moments that are too large, or that the real one lacks, and can choose the wrong order."], "caution": "Some of these results are doubtful; see the notes after them.", "structure": {"cell": {"a": 3.676, "c": 10.563}, "sites": [["Zr", "2a", 0, 0, 0], ["Fe", "4d", 0, 0.5, 0.25], ["Si", "4e", 0, 0, 0.3912]], "relaxed_in": "r²SCAN", "starting_structure": "a calculated one from the Materials Project"}, "values": {"electron_phonon_coupling_lambda": null, "superconducting_temperature_K": null}, "ground_state": {"method": "r²SCAN", "program": "dft", "energy_above_hull_meV_per_atom": 0, "magnetic_order": "antiferromagnetic"}, "notes_on_the_results": {"notes": ["No value is given. The ground state has moments, which a run in PBEsol didn't keep, and this calculation is of the crystal without them.", "r²SCAN relaxes it to a rather different crystal. The run's numbers follow all the same. They may be far off.", "Coupling: λ = 0.26, with 0.50 states per eV per atom at r²SCAN's Fermi level. The phonons that couple have a logarithmic mean of 20.8 meV and a root mean square of 26.7 meV, so λ⟨ω²⟩ = 188 meV². That product goes inversely as the mass of the atoms that move, so it weighs light atoms most, and compares the strength of scattering only between crystals of like masses. The highest phonon is 59.1 meV.", "Phonons under 17.8 meV give half of λ. By wavevector, the 45% of the zone that couples most strongly gives half. The three lowest of the 15 branches give 43%. By the atoms that move, Zr gives 0.11, Fe gives 0.10 and Si gives 0.06.", "Transition: the isotropic Eliashberg equations give none down to 0.1 K with an assumed repulsion of μ* = 0.13, or even 0.10.", "The coupling makes the electrons 1 + λ = 1.26 times as heavy, and with that their heat capacity over the temperature is γ = 7.41 mJ/(mol K²) per formula unit. The bands alone give a plasma energy of E = 4.4 eV and a Fermi speed of v = 0.45 × 10⁶ m/s, in the mean over directions. With no isotropic transition, no gap, penetration depth or coherence length is given.", "With an eighth of the points on the mesh for the Fermi surface, λ comes out within 1%. The full mesh's density of states is within 3% of the converged one. The phonons' own mesh wasn't refined. The phonons were calculated directly at none of the wavevectors that would double the primitive cell, so an instability there could be missed.", "The remaining notes are on the crystal's structure and ground state.", "The crystal's relaxation moved far from the starting structure."]}, "run_times": {"this_property": ["r²SCAN single point, 2 runs (5 atoms): 5 s (147 k-points) and 13 s (1,600 k-points) on 4 vCPUs (Intel Xeon).", "r²SCAN relaxation, 2 runs (5 atoms): 13 s (576 k-points, 4 steps) and 15 s (512 k-points, 7 steps) on 4 vCPUs (Intel Xeon).", "r²SCAN DFPT electron–phonon coupling with its ground state, Boltzmann resistivity and Eliashberg equations (5 atoms, 9×9×9 k-mesh, 3×3×3 q-mesh, 22×22×22 fine k- and q-mesh): 22 min on 60 vCPUs (Intel Xeon).", "Together these used 22 vCPU-hours."]}}